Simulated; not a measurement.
{"formula": "WFe4Pt5", "space_group": "P4/mmm", "property": "magnetic ground state among collinear orders", "method": {"name": "r²SCAN", "program": "dft", "known_error": "On metals of V to Ni other than oxides and halides in our tests, it told rightly whether a magnet has a net moment or is an antiferromagnet in 82 of 96, made strong magnets' net moments 14% too large on average, and gave moments to 13 of 22 that have no magnetic order. Its competing phases and elements may have used any of our builds. Put on one zero, their energies agreed within 0.13 meV per atom in nine of ten, but about one magnetic run in fifty ended in another state."}, "notes": ["The moments are spins alone, and a site's is that within a sphere whose radius is about 0.4 of its atom's shortest bond.", "A label such as Fe1 counts that element's sites, in the structure's order.", "The values with spin–orbit coupling rest on a further run, with no atom moved and the spins started along c. All the others leave it out.", "r²SCAN puts the magnetic metals Cr, Fe and Co too low in energy beside many of their compounds, so one that has been made can seem unstable, most of all where that element is among its competing phases.", "Plain r²SCAN's moments in the antiferromagnetic metals that we tested were about right where the measured ones are large, but 1 to 2 μB too high where those are about 2 μB or less. Plain r²SCAN also gives moments, small or large, to many metals that have no magnetic order."], "caution": "Some of these results are doubtful; see the notes after them.", "values": {"magnetic_order": "antiferromagnetic", "kind_of_order_is_decided_in_this_method": false, "net_moment_μB_per_formula_unit": 0.0, "site_moments_μB": {"Fe1": [3.29, -3.29], "Fe2": [3.29, -3.29], "Pt1": [0.41, -0.41], "Pt2": [0.22, -0.22], "Pt3": [0.4, -0.4]}, "with_spin_orbit": {"sizes_of_spin_moments_μB": {"Fe": 3.28, "Pt": {"from": 0.21, "to": 0.39}}}, "without_it_on_the_same_k_points": {"sizes_of_spin_moments_μB": {"Fe": 3.29, "Pt": {"from": 0.22, "to": 0.4}}}, "list_of_orders": [{"order": "the ground state's order (spins opposed in none of the Fe1–Fe1 pairs at 2.74 Å, none of the Fe1–Fe2 pairs at 3.72 Å, none of the Fe2–Fe2 pairs at 3.72 Å and all of the Fe1–Fe1 pairs at 7.83 Å)", "energy_meV_per_magnetic_atom": -0.7}, {"order": "parallel spins", "energy_meV_per_magnetic_atom": 0}, {"order": "spins opposed in none of the Fe1–Fe1 pairs at 2.74 Å, half of the Fe1–Fe2 pairs at 3.72 Å, none of the Fe2–Fe2 pairs at 3.72 Å and all of the Fe1–Fe1 pairs at 7.83 Å", "energy_meV_per_magnetic_atom": 4.6}, {"order": "spins opposed in all of the Fe1–Fe1 pairs at 2.74 Å, all of the Fe1–Fe2 pairs at 3.72 Å, all of the Fe2–Fe2 pairs at 3.72 Å and all of the Fe1–Fe1 pairs at 7.83 Å", "energy_meV_per_magnetic_atom": 128}]}, "structure": {"cell": {"a": 2.735, "c": 18.991}, "sites": [["W", "1a", 0, 0, 0], ["Fe", "2g", 0, 0, 0.2063], ["Fe", "2g", 0, 0, 0.402], ["Pt", "1d", 0.5, 0.5, 0.5], ["Pt", "2h", 0.5, 0.5, 0.1045], ["Pt", "2h", 0.5, 0.5, 0.304]], "relaxed_in": "r²SCAN", "starting_structure": "a calculated one from the Alexandria database"}, "ground_state": {"method": "r²SCAN", "program": "dft", "energy_above_hull_meV_per_atom": 11}, "notes_on_the_results": {"notes": ["By their coarse meshes of k-points, the list's energies can be several meV off.", "The magnetic order is undecided, since the lowest states are too close to rank with confidence. One of them has a net moment of 7.1 μB per formula unit, and the values are for another. Spins are parallel out to 7.74 Å, and opposed in all of the Fe1–Fe1 pairs at 7.83 Å and in none of the Fe1–Fe2 pairs at 7.93 Å.", "This is the lowest state found from 29 collinear starts. The list's distances and energies, per Fe, are from rougher runs with fewer k-points, on the structure relaxed from parallel spins. With the full k-points, and relaxed only where that promised a gain, this state lies 3.2 meV per Fe below parallel spins. Relaxing this order promised next to no gain, so its structure is the one to which the parallel start relaxed. The list leaves out further states, from +6.3 up."]}}